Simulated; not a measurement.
{"formula": "Tl2Ba3I8", "space_group": "C2/m", "property": "electric field gradients and quadrupole couplings", "method": {"name": "r²SCAN+rVV10", "program": "dft", "known_error": "In our tests on 74 crystals, 83 quadrupole couplings of various elements lay typically 10% from the measured ones, and within 25% four times in five, though small ones can be far off."}, "notes": ["The gradients are for atoms at rest. Vzz is the tensor's principal value of largest size. A coupling is the size of eQVzz/h, for the isotope's tabulated quadrupole moment Q (Stone, IAEA, INDC(NDS)-0833, 2021). A site's number counts its element's sites in the structure's order.", "Spin–orbit coupling is left out, which can move the gradients at and beside Tl and I. In our tests it moved some heavy elements' by next to nothing, and Bi's in Bi₂Se₃ by over half.", "We haven't compared a gradient at Tl with measurement, so the known error doesn't cover it.", "The remaining notes are on the crystal's structure and ground state.", "Without spin–orbit coupling, the gap in r²SCAN+rVV10 of a halide of Tl or Pb is typically about 10% too narrow.", "With spin–orbit coupling a gap in r²SCAN+rVV10 is usually too narrow, so it needn't be nearer the real one than the gap without."], "caution": "Some of these results are doubtful; see the notes after them.", "structure": {"cell": {"a": 14.975, "b": 10.245, "c": 8.599, "beta": 90.06}, "sites": [["Tl", "4i", 0.2841, 0, 0.9935], ["Ba", "2a", 0, 0, 0], ["Ba", "4h", 0, 0.2527, 0.5], ["I", "4i", 0.126, 0, 0.3339], ["I", "4i", 0.3716, 0, 0.6389], ["I", "8j", 0.1324, 0.2276, 0.8255]], "relaxed_in": "r²SCAN+rVV10", "starting_structure": "a calculated one from the Alexandria database"}, "values": {"sites": {"Tl": {"Vzz_1e21_V_per_m2": 5.5, "asymmetry": 0.4}, "Ba1": {"Vzz_1e21_V_per_m2": -2.21, "asymmetry": 0.95, "isotope": "137Ba", "quadrupole_coupling_size_MHz": 12.6, "highest_NQR_line_MHz": 7.21}, "Ba2": {"Vzz_1e21_V_per_m2": -1.8, "asymmetry": 0.93, "isotope": "137Ba", "quadrupole_coupling_size_MHz": 10.3, "highest_NQR_line_MHz": 5.84}, "I1": {"Vzz_1e21_V_per_m2": 4.57, "asymmetry": 0.93, "Vzz_axis": "towards a neighbouring Tl", "isotope": "127I", "quadrupole_coupling_size_MHz": 76.1, "highest_NQR_line_MHz": 20.3}, "I2": {"Vzz_1e21_V_per_m2": -9.66, "asymmetry": 0.98, "isotope": "127I", "quadrupole_coupling_size_MHz": 161, "highest_NQR_line_MHz": 42.6}, "I3": {"Vzz_1e21_V_per_m2": -8.89, "asymmetry": 0.29, "Vzz_axis": "at 57° to its shortest bond (to Ba)", "isotope": "127I", "quadrupole_coupling_size_MHz": 148, "highest_NQR_line_MHz": 43.6}}}, "ground_state": {"method": "r²SCAN+rVV10", "program": "dft", "energy_above_hull_meV_per_atom": 107, "magnetic_order": "none"}, "notes_on_the_results": {"notes": ["By Löwdin's projections, I1's p orbital along the axis of Vzz holds 1.76 electrons, and the two across it 1.80 each on average; I2's p orbital along the axis of Vzz holds 1.86 electrons, and the two across it 1.76 each on average; I3's p orbital along the axis of Vzz holds 1.85 electrons, and the two across it 1.75 each on average. These counts move charge from anions to cations, so they compare only between sites with like neighbours, and to about 0.03 electron. In our tests an imbalance of under 0.2 electron followed the gradient poorly.", "Where the asymmetry is near 1, Vzz's sign and axis say little.", "The remaining notes are on the crystal's structure and ground state.", "The crystal's relaxation moved far from the starting structure."]}, "run_times": {"this_property": ["r²SCAN+rVV10 single point with electric field gradients (13 atoms, 72 k-points): 18 s on 16 vCPUs (Intel Xeon).", "r²SCAN+rVV10 single point (13 atoms, 72 k-points): 25 s on 16 vCPUs (Intel Xeon).", "Together these used 11 vCPU-minutes."]}}